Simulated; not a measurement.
{"formula": "AgSnSe2", "space_group": "P4/mmm", "property": "optical response and colour of a metal", "method": {"name": "r²SCAN", "program": "dft", "known_error": "In our tests on 21 metals, its reflectance near 633 nm missed the measured one by 4 percentage points in the median, but by 19 to 28 in copper, TiN and AuAl₂, and in an earlier test by 38 in VN."}, "notes": ["The spectrum is that of independent particles, without local fields or spin–orbit coupling. The free electrons' damping isn't calculated, but taken as 0.1 eV. The transitions between bands are smeared by 0.1 eV, and their lifetimes, which would smooth peaks and dips, are left out.", "A reflectance is a flat surface's at normal incidence, and the colour is that of its mirror reflection in daylight. They and ε are means over polarisations. The film is free-standing and has that mean ε, and the sunlight is AM1.5G. The sphere is far smaller than the wavelength, and a value for a range is a mean over photon energy. The dip is the lowest clear local minimum from 390 to 750 nm, and its place is only rough.", "r²SCAN puts the filled d bands of Ag too high, so any transitions from them begin too low, in a true metal by some tenths of an eV.", "The lowest plasmon is taken as the first energy at which ε₁ rises through zero with an ε₂ under 2, or under 5 if that zero is sharp. The strongest peak of energy loss can lie far higher."], "values": {"unscreened_plasma_energy_of_free_electrons_eV": 5.09, "least_unscreened_plasma_energy_over_polarisations_eV": 4.56, "polarisation_of_plasmon_and_onset": "along c", "lowest_plasmon_eV": 1.89, "interband_onset_eV": null, "width_of_clear_window_above_plasmon_eV": 0.0, "reflectance_percent": {"450 nm": 52, "550 nm": 38, "633 nm": 33, "650 nm": 30}, "permittivity_at_633_nm": {"ε1": 11, "ε2": 7.4}, "dip_in_reflectance": {"wavelength_nm": 650, "reflectance_percent": 30}, "interband_ε2": {"0.5 eV": 33, "0.75 eV": 27, "1 eV": 7.7, "1.25 eV": 2.4, "1.5 eV": 1.6, "2 eV": 8.6, "3 eV": 11, "5 eV": 7.7}, "colour_CIELAB": {"L*": 69, "a*": 1, "b*": -12, "C*": 12}, "sunlight_absorbed_by_an_opaque_piece_percent": 46, "daylight_through_a_10_nm_film_percent": 33, "width_of_hyperbolic_range_eV": 0.39, "absorption_of_a_small_sphere_in_water_um2_per_um3": {"400 to 700 nm": 16, "700 to 1350 nm": 11}, "mean_interband_ε2_from_800_to_2500_nm": 13}, "structure": {"cell": {"a": 4.071, "c": 5.632}, "sites": [["Ag", "1a", 0, 0, 0], ["Sn", "1d", 0.5, 0.5, 0.5], ["Se", "1b", 0, 0, 0.5], ["Se", "1c", 0.5, 0.5, 0]], "relaxed_in": "r²SCAN", "starting_structure": "a calculated one from the Open Quantum Materials Database"}, "ground_state": {"method": "r²SCAN", "program": "dft", "energy_above_hull_meV_per_atom": 68, "magnetic_order": "none"}, "notes_on_the_results": {"notes": ["The free electrons' plasma energy is 5.09 eV (4.6 across c and 6.0 along c). The plasmon is given for light polarised along c, where the crystal conducts best. With the transitions between bands, the lowest plasmon lies at 1.89 eV, where that polarisation's ε₁ rises through zero and ε₂, with the free electrons' part, is 2.0. By axis, the lowest plasmons are: 1.37 eV across c and 1.89 eV along c.", "Up to 8 eV, the mean ε₂ of the transitions between bands has local peaks of 19 at 2.7 eV and 13 at 4.1 eV. For light polarised along c, the ε₂ of the transitions between bands is already over 1 at 0.3 eV, the lowest energy that is looked at, so no onset is given. It is over 1 at the plasmon, so no clear window, in which it would stay under 1, opens there.", "At 633 nm, by axis, ε is 15 + 9.3i across c and 2.3 + 3.6i along c. Depending on the polarisation, it reflects 40% across c and 18% along c, a contrast of 21 points by the unrounded values.", "Between 0.5 and 5 eV, a small sphere of it in water absorbs with its most prominent peak at 1.79 eV, where its cross-section for each volume is 43 μm² per μm³ and ε is −3.5 + 1.6i for the polarisation that absorbs most. By 5 eV that cross-section has risen further, to 67. The sphere's plasmon needs ε₁ near −3.5 and a small ε₂.", "From 1.45 eV to 1.84 eV the crystal is hyperbolic: ε₁ is negative for one polarisation and positive for another, and in both larger in size than ε₂. The loss matters least at 1.72 eV, where ε is 10 + 3.5i across c and −5.6 + 1.7i along c. Its lower end is set by the positive ε₁, and just beyond it ε is 2.2 + 2.2i across c. Its upper end is set by the negative ε₁, and just beyond it ε is −1.5 + 1.6i along c.", "The remaining notes are on the crystal's structure and ground state.", "The crystal lies 68 meV per atom above another structure of this formula, one from the Materials Project in space group R-3m."]}, "run_times": {"this_property": ["r²SCAN single point with independent-particle optics (4 atoms, 640 k-points, 320-point k-mesh for the optics, 60 bands, k·p interpolation between the k-points): 59 s on 4 vCPUs (Intel Xeon)."]}}